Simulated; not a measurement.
{"film": "Ni", "face": "Ni(111)", "precursor": "NiCl2", "co_reactants": ["CH3CH2OH"], "about": "A calculated cycle of thermal atomic layer deposition (ALD), in growth on one face of the film itself, so it says nothing of nucleation on another material. Its values are calculated, and use a measurement only where they say so. The precursor and the process may never have been tried, and volatility wasn't calculated. * marks an adsorbed species, (g) a gas and (s) a solid. Formulas show which atoms are joined, and no multiple bonds.", "caveat": "In rev-vdW-DF2's tests of this slab with Cl, CO and an adatom, a finer k-mesh than the energies' moved an energy of adsorption by up to 0.01 eV (0.8%), a wider cell (where the site was the same) by 0.007 eV (0.4%), and more held layers by 0.01 eV (0.6%), where the percentages are of those energies' mean size. r²SCAN+rVV10 makes the clean slab a stronger magnet than rev-vdW-DF2 does (0.81 μB an atom against 0.65), and can stand apart on it: counted from CH₄ and H₂, it puts a C atom 0.48 eV higher, against at most 0.13 on the pure metals without spin.", "series": ["Thermal ALD on Ni(111) with CH3CH2OH, in which the metal's precursor changes", "Thermal ALD on Ni(111) from NiCl2, in which the co-reactant changes", "Thermal ALD from NiCl2 and CH3CH2OH, in which the film or its face changes"], "conditions": "NiCl2 at 10 Pa for 2 s, then CH3CH2OH at 100 Pa for 10 s, each followed by 5 s in vacuum. Single NiCl2 units are in equilibrium with larger molecules, which are taken to land as such units with no barrier.", "method": {"slab": "The slab was cut from the crystal at rev-vdW-DF2's lattice (a = 3.497 Å), and is 6.1 Å thick, with its lowest 50% of atoms held. It's a magnet in rev-vdW-DF2, with up to 0.7 μB on an atom, and the learned potentials that proposed its structures take no spin.", "dft": "Plane-wave PAW DFT in our DFT code. Each adsorbed fragment and each step was calculated alone on a slab about 11 to 14 Å wide. Learned potentials proposed poses and paths, and rev-vdW-DF2 gave the structures and the adsorbates' harmonic vibrations. r²SCAN+rVV10, optB88-vdW and RPBE are single points on those. optB88-vdW is close kin to rev-vdW-DF2, so their agreement shows little. RPBE has no dispersion, and can leave a molecule unbound on those structures, which acts as a false barrier to its landing, so its kinetics means little for bulky precursors.", "network": "The steps were listed by rule: the loss of each ligand, the scissions of small fragments, chosen transfers of H and of ligands, and the ways to volatile products. A step outside that list may be faster. A metal complex or silane that any of our cycles doses is taken only in the pose in which it lands, even where a step makes it on the face. Some have a form that is lower by 0.2 to about 2 eV, so such a step can be far too slow. A larger ligand breaks down only by the one or two routes that a rough search with the learned potential PET-MAD found easiest, and takes H in one order. That choice matters: for one Ru precursor, adding other cycles' carbon fragments cut the growth 7 to 600 times, and the precursor's own deposition thousands of times.", "rates": "Harmonic transition-state theory, on the adsorbates' own modes less a saddle's lowest, with those under 50 cm⁻¹ raised to that, and ideal gases with their full entropy. There's no tunnelling, and equivalent paths count once. Diffusion and a molecule's landing in its adsorbed state are assumed to have no barrier. An atom joins or leaves a solid, with no barrier, as a bare adatom. On a flat face a lone one usually lies well above the solid, so the last ligand may leave more easily at a real step or island. A metal atom can also do so with one of the face's O, as at a kink, and in a further run with one halogen. Either can give etching, which may or may not be real. Where DFT's layers of a compound film's own elements, or of Al or Zn, gather into islands, atoms also pass straight between those and the solids, which can speed etching as well as growth, though a step's values are a lone adatom's. Other atoms first have to leave theirs.", "simulation": "Our own mean-field rate equations, with 15 sites a nm² and nothing fitted to measurements, ran from the clean face for up to 100 cycles. Residues can go on building up for thousands, so even a growth that isn't marked as still changing may later fall, or stop. By-products never return, one with a metal, Si or B but no C or H leaves no faster than its vapour pressure in that functional allows (where it isn't also a reactant, and the calculated solids and 100 Pa of O2 can make it up; RPBE's is often many powers of ten above the others', and can give false etching), and the face keeps its structure. In a cycle, residues stay on top and block the face, and a solid that their chemical potentials favour is only noted. The precursor was also run by itself, on the steps that all its cycles on this face share, and once more with its metal's carbides, nitrides, oxides and phosphides free to grow and one atomic layer of the film within reach. Any carbon of its own can also become graphite, with no barrier, in a third such run, and in no other. In those three its own O, and its N except on a nitride, are crowded as its other fragments are. No other solid has a surface of its own, so the model can miss the growth of an oxide that ends a real window. The cycles ended sooner only where they repeated exactly, or were very slow to integrate. Any others are marked as still changing if their deposit varied by over 5% plus 0.005 atoms a nm² in the last 30, unless they swing. A swing's mean can depend on the time steps. Bare foreign adatoms that are under 1e-20 a site name no solid, unless the face also holds islands of them, or bare carbon chains.", "crowding": "A fragment's binding weakens as in DFT's layers of it, or of one with the same two or more atoms other than H, and steeply beyond the densest, which a small cell can make too sharp for a large ligand. Any other, and NH3, is raised by the layer's spreading pressure times its van der Waals footprint, and if it's volatile by at most its binding. Any attraction in DFT's layers is left out, unless single atoms gather into islands. A gas with a calculated vapour pressure counts as volatile above 1e-4 Pa, a sharp switch that can itself start or stop the growth. Only this cycle's own layers lend their curves, so another cycle on this face may crowd the same fragment differently. A molecule that may lie on top of the layer takes almost no room, so one that evaporates slowly can pile up past a layer. A metal complex's saddle is raised as its reactants are, and any other by the mean of its two sides. There are no hydrogen bonds between unlike species, so NH3 and H2O are hindered too much. In 5678 of our rev-vdW-DF2 calculations of a fragment or a saddle in a layer of another, made after this rule was chosen, the mean rise was 0.52 eV, and 0.80 eV by this rule, whose mean error was 0.50 eV (77% of the rises' mean size). 40% of those layers were of O, CO, Cl or F, and 75% on pure metals. A full layer can jam, since a step's products need their whole size in it, which can give a false lack of growth. Growth can be very sensitive to those sizes: making one residue 7% smaller cut one cycle's a hundredfold, and giving fragments that differ only in H their own sizes, in place of one, moved some onsets by over 200 K, in several functionals alike. The model also assumes that H crowds only H, that bare metal atoms crowd only each other, that a co-reactant's own O, N, halogen, Si, B, Al or Zn species crowd only each other (but for O beside a halide or oxide precursor), and that all the rest crowd each other. In DFT's layers those groups do crowd each other. The assumption stands in for a real layer's defects and for reactions on top of it, so the groups' amounts can add up to more than a real face holds. One further run has a single group. Where a layer was calculated in two cells, and its lone fragment binds more strongly in the wider one than in the narrower, that gain is left out, as is any smaller repulsion."}, "checks_against_measurements": ["This model missed our pass mark against published processes (70% of each outcome right, and temperatures within 50 K, better than guessing their median and 75% in order). So did an earlier version, whose cases guided its changes. It ran at its own doses, on flat faces, and is fitted to no case, but wasn't built blind to any. Growth counted, self-limited or not, at any temperature that the paper tried, unless one foreign solid stayed favoured. The figures are rev-vdW-DF2's. Its new cases are too few for a pass. Of 6 processes that grew the metal, it grew it in 3, but all of those are just old cases with one more dose. In 6 that grew an oxide or a nitride, it grew no metal, but nothing else either. For 7 precursors, its temperatures of decomposition were a mean 219 K from the published ones (42% of the absolute temperature; +162 K with its sign), or 120 K (23%; +40 K) if their carbon can become graphite, against 85 K for guessing their median. Many of the published ones are only upper bounds, and one is disputed. On the old cases, which are no test of the changes, it grew the metal in 19 of the 24 that did (RPBE in 4, and rev-vdW-DF2 in 2 if every adsorbate crowds every other), and wrongly in 3 of the 11 that didn't. It was off by 78 K (16%; +58 K) in 18 lowest reported temperatures of growth, against 47 K for guessing, and by 267 K (50%; +255 K) in 8 of decomposition, or 126 K (24%; +37 K) with graphite, against 86 K. Temperatures outside 50 to 650 °C count as those ends, and without graphite 9 of the 15 precursors didn't decompose below 650 °C. Most of the processes that grew the metal burn the ligands of Ru, Rh or Ir, and none confirms the model's growth from a chloride, or of a silicide or an aluminide.", "The model also missed our pass mark on published processes for Co, Cu, Ni, Pt, W and four nitrides, with no silicide or aluminide among them. They were listed beforehand, but the model was then changed after runs on closely related cycles, and a few weren't calculated. In rev-vdW-DF2 it grew the metal in 13 of 15 that did (7 if every adsorbate crowds every other, and 4 in RPBE), though two of those were only a Cu precursor's own decomposition. The count stayed at 13 until more of nitrogen's steps were added, which made it 14, but that came after these results had been seen, so the gain is no test. It grew the metal in just 2 of 12 more that had been set aside as poorer tests. It grew a conducting nitride in 2 of 10 that did, and only from 450 °C. Of 28 that gave an oxide, another nitride or nothing, it wrongly grew the conductor in 11 (4 with that crowding), and nothing in 14. With O₂ or O₃ as the only co-reactant, all 12 processes of Co, Cu, Ni and W really gave oxides, but it gave the metal in 7. It was off by a mean 122 K (23% of the absolute temperature; +89 K with its sign) in 11 lowest reported temperatures of growth, most of all on the nitrides, against 79 K for guessing their median. In 11 temperatures of decomposition, many only bounds and none on Cu or Ni, it was off by 264 K (51%; +264 K), or 135 K (26%; +84 K) with graphite, against 66 K. Those figures count as 650 °C the 2 that didn't grow below that, and the 7 that didn't decompose (1 with graphite).", "Against the tabulated enthalpies of 26 whole reactions of 12 precursors (halides, carbonyls and RuO₄), for each molecule of precursor, the mean absolute error was 1.57 eV (47% of the mean size) in rev-vdW-DF2, 1.59 (47%) in r²SCAN+rVV10, 1.94 (57%) in optB88-vdW and 1.76 (52%) in RPBE. Every one was too far uphill in every method, so the methods' spread doesn't show this error. VASP repeated three of them in all but RPBE, and was a further 0.05 to 0.36 eV uphill (2% to 13% of the error). In rev-vdW-DF2, 93 differences between them of over 0.3 eV (5.1 on average) were 15% off, and 95% had the right sign. So rev-vdW-DF2 missed our pass mark (0.5 eV and 15%). For 3 that burn two precursors' ligands, the mean absolute error was 5.53 eV (8.9% of the mean size) in rev-vdW-DF2, 4.46 (7.1%) in r²SCAN+rVV10, 5.67 (9.1%) in optB88-vdW and 4.88 (7.8%) in RPBE. So rev-vdW-DF2 missed our pass mark (the same).", "Against 15 barriers of small molecules on Ru, Rh, Ir and NiAl, derived from measurements (three are those of functionals that match molecular beams, one of them RPBE), the mean absolute error was 0.41 eV (46% of the mean size) in rev-vdW-DF2, 0.50 (55%) in r²SCAN+rVV10, 0.35 (39%) in optB88-vdW and 0.16 (18%) in RPBE. On average rev-vdW-DF2 put the 7 from the gas 0.56 eV (77%) too low, the 5 splittings on the surface 0.29 eV (31%) too low and the 3 recombinations 0.28 eV (22%) too high. In rev-vdW-DF2, 29 differences between them of over 0.2 eV (0.87 on average) were 58% off, and 86% had the right sign. So rev-vdW-DF2 missed our pass mark (0.2 eV and 25%, with differences under 50% off and 85% right in sign). RPBE met it. Trends between faces are barely tested. No measured case had a halogen, a precursor or a large ligand, or was on Mo or a silicide.", "Against 9 binding energies of H, O and small molecules on Ru, Rh and Ir, derived from measurements, the mean absolute error was 0.33 eV (29% of the mean size) in rev-vdW-DF2, 0.49 (43%) in r²SCAN+rVV10, 0.33 (29%) in optB88-vdW and 0.29 (25%) in RPBE. In rev-vdW-DF2, all of them were too strong. RPBE's error is mostly that of NH₃ and two alkanes, which it binds too weakly or not at all. In rev-vdW-DF2, 7 differences between them of over 0.2 eV (0.61 on average) were 25% off, and 100% had the right sign. So rev-vdW-DF2 missed our pass mark (0.2 eV and 25%, with differences under 50% off and 85% right in sign). Trends between faces are barely tested. No measured case had a halogen, a precursor or a large ligand, or was on Mo or a compound."], "this_network": {"fragments": 47, "steps": {"with a saddle": 70, "with an estimated top": 3, "dropped, since a fragment of theirs falls apart by itself": 1}, "layers": 11}, "how_steps_are_given": "Each functional's list is the reaction energy and the barrier (electronic, in eV), and log10 of the rate constant per second at 200, 300 and 400 °C. All are for the bare face, and count from reactants that lie apart, so crowding changes them. A rate is the constant times each reactant's coverage, and a landing's is for one site at its dose's pressure. The bonds and the prefactor are rev-vdW-DF2's, and the prefactor goes with the electronic barrier at 300 °C. The lists of fastest steps rank only scissions, chosen transfers and desorption, and not additions or most other reverse steps, which may be faster.", "cycle": {"simulation": "rev-vdW-DF2's at 325 °C", "outcome": "unlimited growth", "its last cycle's balance for each Ni atom, to two figures, without traces but with side reactions, which an endless supply of gas can make huge": "0.045 [NiCl2]2(g) + 0.91 NiCl2(g) → Ni(s) + 0.99 Cl2(g)", "doubt": "For its gases to leave at 325 °C, the model's crowding has to weaken their binding: Cl2's by at least 2.4 eV. On a real face they may stay, or react in another way.", "route": "One closed route along that cycle's net flows, for one unit of Ni. Others run beside it, so its net reaction needn't be the balance. By rev-vdW-DF2's free energies, about 1e-3 Pa of each by-product would stop it, and the model lets none build up. On balance this route takes up no CH3CH2OH.", "net": {"reaction": "NiCl2(g) → Ni(s) + Cl2(g)", "electronic energy, and free energy at 200, 300 and 400 °C with each gas at 1 bar, in eV": {"rev-vdW-DF2": [0.29, 0.48, 0.52, 0.56], "r²SCAN+rVV10": [0.85, 1.03, 1.07, 1.11], "optB88-vdW": [0.4, 0.59, 0.63, 0.67], "RPBE": [0.85, 1.04, 1.08, 1.12]}, "agreement": "The functionals agree on the sign at 300 °C, where they differ by up to 0.56 eV, or 68% of its mean size.", "by_other_methods": {"about": "Enthalpy at 298 K, partly from measurement. The gases and the solid's free atoms are in each method, in Gaussians, with rev-vdW-DF2's vibrations. The atoms condense by their elements' measured enthalpies of sublimation (CRC Handbook, 2000), and a compound forms from its elements in rev-vdW-DF2. It has no spin–orbit coupling, whose lowering of a heavy atom would put deposition further downhill. No rate or simulation uses it. Against the tabulated enthalpies of 12 reductions of gaseous halides and oxides by H₂, the mean absolute error was 0.46 eV (20% of the mean size) in ωB97M-V, 0.55 (23%) in ωB97M(2) and 0.35 (15%) in CCSD(T). So ωB97M-V missed our pass mark (0.5 eV and 15%). On the 26 reactions by which the slabs' methods were checked, the mean absolute error was 0.72 eV (21% of the mean size) in ωB97M-V, 0.85 (25%) in ωB97M(2) and 0.32 (9.4%) in CCSD(T). On the 3 that burn ligands, the mean absolute error was 1.68 eV (2.7% of the mean size) in ωB97M-V, 1.68 (2.7%) in ωB97M(2) and 0.32 (2.1%) in CCSD(T) (on the 1 that gave a value). No scored case had Rh or Ir. The double hybrid ωB97M(2) can break down on Ni and Co complexes: it gives 4.0 eV for Ni(CO)4 → Ni + 4 CO, over twice CCSD(T)'s 1.9. No scored case had Co.", "enthalpy_at_25_°C_eV": {"CCSD(T)": 0.78, "ωB97M-V": 0.69, "ωB97M(2)": 0.96}}}, "doses": [{"dose": "NiCl2", "sum": "NiCl2(g) → Ni(s) + Cl2(g)", "steps": [{"step": "NiCl2(g) → NiCl2*", "rev-vdW-DF2": [-3.18, 0.0, 3.4], "r²SCAN+rVV10": [0.0], "optB88-vdW": [-3.14, 0.0, 3.5], "RPBE": [-1.83, 0.0, 3.9]}, {"step": "NiCl2* → NiCl* + Cl*", "rev-vdW-DF2": [0.14, 0.32, 9.3, 9.8, 10.3], "r²SCAN+rVV10": [0.07, 0.27, 9.8, 10.3, 10.6], "optB88-vdW": [0.14, 0.32, 9.3, 9.9, 10.3], "RPBE": [0.12, 0.31, 9.4, 10.0, 10.4], "bonds_at_the_saddle": "Ni–Cl 2.81 Å", "log10_prefactor": 12.7}, {"step": "NiCl* → Ni* + Cl*", "rev-vdW-DF2": [0.01, 0.23, 9.9, 10.4, 10.7], "r²SCAN+rVV10": [-0.02, 0.14, 10.9, 11.2, 11.4], "optB88-vdW": [0.05, 0.28, 9.5, 10.0, 10.4], "RPBE": [0.12, 0.37, 8.5, 9.1, 9.6], "bonds_at_the_saddle": "Ni–Cl 2.77 Å", "log10_prefactor": 12.4}, {"step": "2 Cl* → Cl2(g)", "note": "No minimum was found for Cl2*, whose pieces stand for it.", "rev-vdW-DF2": [4.49, 4.49, -31.2, -23.0, -17.3], "r²SCAN+rVV10": [5.29, 5.29, -39.7, -30.1, -23.3], "optB88-vdW": [4.47, 4.47, -31.0, -22.8, -17.1], "RPBE": [3.5, 3.5, -20.7, -14.3, -9.9], "log10_prefactor": 16.5}, {"step": "Ni* → Ni(s)", "reaction_energy_eV": {"rev-vdW-DF2": -1.17, "r²SCAN+rVV10": -1.26, "optB88-vdW": -1.11, "RPBE": -1.05}}]}]}, "competing_reactions": {"fastest_steps_of_each_reactant_and_ligand": {"NiCl2*": [{"step": "NiCl2* → NiCl* + Cl*", "values": "as above"}, {"step": "NiCl2* + H* → NiCl* + HCl*", "note": "Its top is the highest of several saddles.", "rev-vdW-DF2": [1.83, 1.87, -5.4, -1.8, 0.7], "r²SCAN+rVV10": [2.04, 2.1, -7.9, -3.9, -1.1], "optB88-vdW": [1.77, 1.78, -4.5, -1.0, 1.4], "RPBE": [1.53, 1.53, -1.3, 1.8, 3.9], "bonds_at_the_saddle": "Ni–Cl 3.53 Å, Cl–H 1.30 Å", "log10_prefactor": 14.6}, {"step": "NiCl2* → NiCl2(g)", "rev-vdW-DF2": [3.18, 3.18, -16.5, -10.7, -6.7], "r²SCAN+rVV10": [-17.1, -11.3, -7.2], "optB88-vdW": [3.14, 3.14, -16.1, -10.4, -6.4], "RPBE": [1.83, 1.83, -2.2, 1.1, 3.3], "log10_prefactor": 17.2}], "CH3CH2OH*": [{"step": "CH3CH2OH* → CH3CH2OH(g)", "rev-vdW-DF2": [0.65, 0.65, 9.9, 10.9, 11.6], "r²SCAN+rVV10": [0.83, 0.83, 8.0, 9.4, 10.3], "optB88-vdW": [0.73, 0.73, 9.1, 10.3, 11.1], "RPBE": [-0.07, 0.0, 13.0, 13.1, 13.1], "log10_prefactor": 16.7}, {"step": "CH3CH2OH* → CH3CHOH* + H*", "rev-vdW-DF2": [0.07, 0.77, 6.4, 7.5, 8.3], "r²SCAN+rVV10": [0.12, 0.95, 4.4, 5.9, 6.9], "optB88-vdW": [0.15, 0.87, 5.3, 6.6, 7.6], "RPBE": [0.38, 0.88, 5.2, 6.5, 7.5], "bonds_at_the_saddle": "C–H 1.60 Å", "log10_prefactor": 14.3}, {"step": "CH3CH2OH* → CH3CH2O* + H*", "rev-vdW-DF2": [-0.64, 0.85, 5.8, 7.0, 7.9], "r²SCAN+rVV10": [-0.87, 0.93, 5.0, 6.3, 7.3], "optB88-vdW": [-0.61, 0.89, 5.4, 6.7, 7.6], "RPBE": [-0.35, 0.97, 4.5, 6.0, 7.0], "bonds_at_the_saddle": "O–H 1.51 Å", "log10_prefactor": 14.5}]}, "the_precursor_alone": {"about": "One dose and purge of the precursor on the clean face at 400 °C, in rev-vdW-DF2's simulation.", "gases_given_off_less_taken_up_per_nm2": {"NiCl2(g)": -6.2, "Cl2(g)": 2.3, "[NiCl2]2(g)": -0.019}, "left_on_each_nm2": {"Cl*": 7.7}, "doubt": "For its gases to leave at 400 °C, the model's crowding has to weaken their binding: Cl2's by at least 2.2 eV. On a real face they may stay, or react in another way.", "one_of_its_routes": "NiCl2(g) → Ni(s) + 2 Cl*", "steps": [{"step": "NiCl2(g) → NiCl2*", "values": "as above"}, {"step": "NiCl2* → NiCl* + Cl*", "values": "as above"}, {"step": "NiCl* → Ni* + Cl*", "values": "as above"}, {"step": "Ni* → Ni(s)", "values": "as above"}]}, "by_thermodynamics": {"about": "Each reactant's most favourable overall reaction by itself or with the film, whatever its rate, among the calculated solids and this network's gases, by rev-vdW-DF2's free energy at 300 °C.", "NiCl2": {"reaction": "NiCl2(g) → NiCl2(s)", "electronic energy, and free energy at 200, 300 and 400 °C with each gas at 1 bar, in eV": {"rev-vdW-DF2": [-2.03, -1.04, -0.84, -0.64], "r²SCAN+rVV10": [-2.61, -1.61, -1.41, -1.22], "optB88-vdW": [-2.18, -1.18, -0.99, -0.79], "RPBE": [-0.91, 0.09, 0.29, 0.48]}, "agreement": "The functionals disagree on the sign at 300 °C, where they differ by up to 1.70 eV, or 193% of its mean size."}, "CH3CH2OH": {"reaction": "CH3CH2OH(g) → 1/2 CO2(g) + 3/2 CH4(g)", "electronic energy, and free energy at 200, 300 and 400 °C with each gas at 1 bar, in eV": {"rev-vdW-DF2": [-0.68, -1.36, -1.48, -1.6], "r²SCAN+rVV10": [-0.68, -1.36, -1.48, -1.6], "optB88-vdW": [-0.71, -1.4, -1.52, -1.63], "RPBE": [-0.92, -1.61, -1.72, -1.84]}, "agreement": "The functionals agree on the sign at 300 °C, where they differ by up to 0.24 eV, or 15% of its mean size."}}, "decomposition_in_the_gas": {"method": "Single points in Gaussian bases in our DFT code, on PBE0-D3(BJ) structures, for the single steps that a search with the learned potential OrbMol-v2 found likeliest. Saddles have transition-state theory's rates, and bonds that break without one a ceiling, from rejoining at every collision. The rates are for 10 Pa of the vapour in 100 Pa of N2, and are forward ones alone, so less is lost where the products rejoin. Surfaces, chains and routes of several steps aren't counted, and can be far faster. Against 5 measured rates of silanes' and aluminium alkyls' eliminations at high pressure, the rates were off by a mean factor of 18.1 in ωB97M-V, 19.8 in PBE0-D3(BJ) and 86.0 in r²SCAN-D4. As free-energy barriers, in ωB97M-V, 8 differences between them of over 0.2 eV (0.68 on average) were 29% off, and 100% had the right sign. So ωB97M-V missed our pass mark (tenfold, with differences under 50% off and 85% right in sign). No transition metal's rate was checked, nor the slowing at low pressure. These rates aren't in the simulation.", "NiCl2": {"fastest_at_400_°C": "NiCl2 → NiCl + Cl", "doubts": ["These are the rates of the route through single NiCl2 alone, and neither the vapour's rate nor a ceiling on it: at 300 °C it's mostly oligomers, which may decompose far faster by themselves."], "log10 of the calculated channels' forward rate per second at 200, 300 and 400 °C": {"ωB97M-V": [-29.8, -21.9, -16.8], "PBE0-D3(BJ)": [-31.4, -23.2, -17.9], "r²SCAN-D4": [-35.1, -26.2, -20.6], "ωB97M(2)": [-28.6, -20.9, -16.0], "CCSD(T)": [-32.5, -24.1, -18.7]}, "notes_on_the_results": {"doubts": ["The splitting of Ni2Cl4 isn't counted as decomposition. In ωB97M-V, under 0.1% of the formula units in 10 Pa are single NiCl2 at 100 °C, and 96.7% at 400 °C. The total lacks their reactions with each other, and the oligomers' own channels."]}}, "CH3CH2OH": {"fastest_at_400_°C": "CH3CH2OH → C2H4 + H2O", "log10 of the calculated channels' forward rate per second at 200, 300 and 400 °C": {"ωB97M-V": [-16.4, -11.2, -7.5], "PBE0-D3(BJ)": [-16.1, -10.9, -7.2], "r²SCAN-D4": [-14.7, -9.7, -6.2], "ωB97M(2)": [-16.9, -11.6, -7.8], "CCSD(T)": [-17.1, -11.8, -7.9]}}}}, "simulated_growth": {"about": "Simulated every 25 °C. Growth is the metal's atoms a nm² in the last cycle, and counts from 0.15. It's unlimited, as in chemical vapour deposition, if it's over 30 or if a dose of the precursor by itself still deposits over a quarter as much after 200 to 1,900 s of it, on the shared steps, which lack any traps or routes that this cycle's add. That deposit may then still be changing, by tenfold or more. What one reactant deposits otherwise is named at about that share, and etching is a net loss of the metal. Such rates assume an endless supply of gas. Self-limited growth needn't be saturated, since the cycle may clear the residues that stop a reactant by itself. A window is where growth is self-limited, the metal's share of the deposit is within 9 at.% of the film's, the precursor doesn't go on depositing with its residues, and no foreign solid is named. One is named only if it's favoured at the end of every dose (in unlimited growth, of the precursor's), among the elements and the incomplete set of compounds, nearly all binary, that were calculated. The face also has to hold over one atom a nm² of each of its foreign elements, even if only in whole ligands, so a solid may be favoured within a window too. Of several, the one that gains most for each of its atoms is named, though another may be more stable. All four functionals put every checked deposition from a halide, a carbonyl or RuO4 too far uphill, by about half of its enthalpy's mean size, so a lack of growth, or etching, may be false even where they agree.", "doubt": "For this halide the functionals may err downhill. rev-vdW-DF2's enthalpy of NiCl2(g) → Ni(s) + Cl2(g) at 25 °C is 0.29 eV, 63% under CCSD(T)'s 0.78 (which uses the metal's measured sublimation), and optB88-vdW's is near it. So their growth, above all by the precursor alone, may be false or begin too cold. With no Hubbard U, rev-vdW-DF2 forms NiO from its elements with a static energy of -1.50 eV, 40% less in size than r²SCAN+rVV10's -2.51, so it may miss an oxide. In rev-vdW-DF2 NiCl2's dose is over 10,000 times its vapour pressure at 50 to 275 °C, so it would probably just condense there. The model doesn't let it, so any growth there may be false.", "rev-vdW-DF2": {"outcomes": {"50 to 150 °C": "no growth of Ni", "175 to 225 °C": "no growth of Ni, with solid NiCl2 favoured", "250 to 300 °C": "no growth of Ni", "325 to 425 °C": "unlimited growth", "450 to 650 °C": "unlimited growth, with solid C favoured"}, "°C": [100, 150, 200, 250, 300, 350, 400], "Ni in a cycle": [0, 0, 0, 0.0059, 0.053, 0.42, 2.4], "Ni from the precursor alone": [0.02, 0, 0, 0, 0.053, 0.41, 2.3], "at_300_°C_where_the_cycles_give_no_growth": {"left_on_each_nm2": {"Cl*": 8.2}, "most_limiting_step": "2 Cl* → Cl2(g), in the dose and purge of NiCl2. Its barrier on the bare face is 4.49 eV. Made ten times faster both ways, it raises the growth a few cycles later from 0.053 to 0.2, the most of 3 tried that pile up no residue. Over the last 20 of 200 more cycles the mean growth is 0.2 with that haste, and 0.053 without."}}, "r²SCAN+rVV10": {"outcomes": {"50 to 300 °C": "no growth of Ni, with solid NiCl2 favoured", "325 to 450 °C": "no growth of Ni", "475 to 500 °C": "self-limited growth", "525 to 625 °C": "no growth of Ni, with solid C favoured", "650 °C": "unlimited growth, with solid C favoured"}, "°C": [100, 150, 200, 250, 300, 350, 400], "Ni in a cycle": [0, 0, 0, 0, 0, 0, 0.012], "Ni from the precursor alone": [0.013, 0, 0, 0, 0, 0, 0], "at_400_°C_where_the_cycles_give_no_growth": {"left_on_each_nm2": {"Cl*": 8.0}, "most_limiting_step": "CH3CH2OH* → CH3CH2O* + H*, in the dose and purge of CH3CH2OH. Its barrier on the bare face is 0.93 eV. Made ten times faster both ways, it raises the growth a few cycles later from 0.012 to 0.043, the most of 13 tried that pile up no residue. Over the last 20 of 200 more cycles the mean growth is 0.043 with that haste, and 0.012 without."}}, "optB88-vdW": {"outcomes": {"50 to 125 °C": "no growth of Ni", "150 to 250 °C": "no growth of Ni, with solid NiCl2 favoured", "275 to 325 °C": "no growth of Ni", "350 to 425 °C": "unlimited growth", "450 to 650 °C": "unlimited growth, with solid C favoured"}, "°C": [100, 150, 200, 250, 300, 350, 400], "Ni in a cycle": [0, 0, 0, 0, 0.029, 0.23, 1.2], "Ni from the precursor alone": [0.017, 0, 0, 0, 0.028, 0.22, 1.1], "at_325_°C_where_the_cycles_give_no_growth": {"left_on_each_nm2": {"Cl*": 8.2}, "most_limiting_step": "2 Cl* → Cl2(g), in the dose and purge of NiCl2. Its barrier on the bare face is 4.47 eV. Made ten times faster both ways, it raises the growth a few cycles later from 0.085 to 0.33, the most of 4 tried that pile up no residue. Over the last 20 of 200 more cycles the mean growth is 0.33 with that haste, and 0.085 without."}}, "RPBE": {"outcomes": {"50 to 625 °C": "no growth of Ni", "650 °C": "unlimited growth"}, "°C": [100, 150, 200, 250, 300, 350, 400], "Ni in a cycle": [0, 0, 0, 0, 0, 0, 0], "Ni from the precursor alone": [0, 0, 0, 0, 0, 0, 0], "at_400_°C_where_the_cycles_give_no_growth": {"left_on_each_nm2": {"Cl*": 2.6}, "most_limiting_step": "CH3CH2OH* → CH3CHOH* + H*, in the dose and purge of CH3CH2OH. Its barrier on the bare face is 0.88 eV. Made ten times faster both ways, it raises the growth a few cycles later from 0.0032 to 0.017, the most of 11 tried that pile up no residue. Over the last 20 of 200 more cycles the mean growth is 0.017 with that haste, and 0.0032 without."}}, "rev-vdW-DF2, if every adsorbate crowds every other": {"50 to 150 °C": "no growth of Ni", "175 to 225 °C": "no growth of Ni, with solid NiCl2 favoured", "250 to 300 °C": "no growth of Ni", "325 to 475 °C": "unlimited growth", "500 to 650 °C": "unlimited growth, with solid C favoured"}, "rev-vdW-DF2, if a metal atom can join or leave the film with one halogen, as at a kink": {"50 to 75 °C": "no growth of Ni", "100 to 225 °C": "no growth of Ni, with solid NiCl2 favoured", "250 to 275 °C": "no growth of Ni", "300 °C": "unlimited growth, with solid NiCl2 favoured", "325 to 425 °C": "unlimited growth", "450 to 650 °C": "unlimited growth, with solid C favoured"}}, "one_simulated_cycle": {"about": "Cycle 42 of rev-vdW-DF2's simulation at 325 °C, on each nm². Only the largest amounts are given.", "doses": [{"dose": "NiCl2", "gases_given_off_less_taken_up": {"NiCl2(g)": -0.16, "Cl2(g)": 0.15, "[NiCl2]2(g)": -0.007}, "left_after_its_purge": {"Cl*": 8.2}}, {"dose": "CH3CH2OH", "gases_given_off_less_taken_up": {"NiCl2(g)": 0.018}, "left_after_its_purge": {"Cl*": 8.2}}]}, "simulated_window_up_to_400_°C": {"rev-vdW-DF2": "none", "r²SCAN+rVV10": "none", "optB88-vdW": "none", "RPBE": "none", "agreement": "No functional has one.", "rev-vdW-DF2, if every adsorbate crowds every other": "none", "rev-vdW-DF2, if a metal atom can join or leave the film with one halogen, as at a kink": "none"}}